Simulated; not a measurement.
{"formula": "SrAg2InAl", "space_group": "Imm2", "property": "optical response and colour of a metal", "method": {"name": "r²SCAN", "program": "dft", "known_error": "In our tests on 21 metals, its reflectance near 633 nm missed the measured one by 4 percentage points in the median, but by 19 to 28 in copper, TiN and AuAl₂, and in an earlier test by 38 in VN."}, "notes": ["The spectrum is that of independent particles, without local fields or spin–orbit coupling. The free electrons' damping isn't calculated, but taken as 0.1 eV. The transitions between bands are smeared by 0.1 eV, and their lifetimes, which would smooth peaks and dips, are left out.", "A reflectance is a flat surface's at normal incidence, and the colour is that of its mirror reflection in daylight. They and ε are means over polarisations. The film is free-standing and has that mean ε, and the sunlight is AM1.5G. The sphere is far smaller than the wavelength, and a value for a range is a mean over photon energy.", "r²SCAN puts the filled d bands of Ag too high, so any transitions from them begin too low, in a true metal by some tenths of an eV.", "The lowest plasmon is taken as the first energy at which ε₁ rises through zero with an ε₂ under 2, or under 5 if that zero is sharp. The strongest peak of energy loss can lie far higher. Over 8 eV ε₁ often grazes zero, so the plasmon can be many eV wide, and another zero could have counted. Its energy hasn't been tested against measurement."], "structure": {"cell": {"a": 4.6, "b": 4.634, "c": 11.227}, "sites": [["Sr", "2a", 0, 0, 0], ["Ag", "2a", 0, 0, 0.3937], ["Ag", "2b", 0, 0.5, 0.7358], ["In", "2b", 0, 0.5, 0.2543], ["Al", "2a", 0, 0, 0.6211]], "relaxed_in": "r²SCAN", "starting_structure": "a calculated one from the Alexandria database"}, "values": {"unscreened_plasma_energy_of_free_electrons_eV": 5.22, "least_unscreened_plasma_energy_over_polarisations_eV": 4.84, "polarisation_of_plasmon_and_onset": "along b", "lowest_plasmon_eV": 10.74, "interband_onset_eV": null, "reflectance_percent": {"450 nm": 64, "550 nm": 69, "633 nm": 69, "650 nm": 68}, "permittivity_at_633_nm": {"ε1": -12, "ε2": 19}, "interband_ε2": {"0.5 eV": 26, "0.75 eV": 34, "1 eV": 28, "1.25 eV": 25, "1.5 eV": 27, "2 eV": 17, "3 eV": 5.5, "5 eV": 4.2}, "plasmonic_quality_−ε1/ε2_at_633_nm": 0.64, "colour_CIELAB": {"L*": 86, "a*": -3, "b*": 4, "C*": 4}, "sunlight_absorbed_by_an_opaque_piece_percent": 33, "daylight_through_a_10_nm_film_percent": 26, "width_of_hyperbolic_range_eV": 0.0, "absorption_of_a_small_sphere_in_water_um2_per_um3": {"400 to 700 nm": 25, "700 to 1350 nm": 4.6}, "mean_interband_ε2_from_800_to_2500_nm": 29}, "ground_state": {"method": "r²SCAN", "program": "dft", "energy_above_hull_meV_per_atom": 72, "magnetic_order": "none"}, "notes_on_the_results": {"notes": ["The free electrons' plasma energy is 5.22 eV (4.8 along a, 5.4 along b and 5.4 along c). The plasmon is given for light polarised along b, where the crystal conducts best. With the transitions between bands, the lowest plasmon lies at 10.74 eV, where that polarisation's ε₁ rises through zero and ε₂, with the free electrons' part, is 0.87.", "Up to 8 eV, the mean ε₂ of the transitions between bands has local peaks of 35 at 0.7 eV and 6.9 at 4.0 eV. For light polarised along b, the ε₂ of the transitions between bands is already over 1 at 0.3 eV, the lowest energy that is looked at, so no onset is given. A clear window, in which it stays under 1 just above the plasmon, is looked for only where the plasmon lies under 5 eV.", "At 633 nm, depending on the polarisation, it reflects 64% along a, 69% along b and 72% along c, a contrast of 9 points by the unrounded values.", "The absorption of a small sphere of it in water has no strong, clear peak between 0.5 and 5 eV, but rises to 120 μm² per μm³ by 5 eV. The sphere's plasmon needs ε₁ near −3.5 and a small ε₂.", "From 1.06 eV to 1.70 eV, ε₁ is negative for one polarisation and positive for another, and that is the widest of several such stretches. But to count as hyperbolic it has to be larger in size than ε₂ in both, and no such range is 0.05 eV wide. Within that stretch it comes nearest at 1.28 eV, where ε is 8.3 + 25i along a, −14 + 30i along b and −13 + 24i along c."]}, "run_times": {"this_property": ["r²SCAN single point with independent-particle optics (5 atoms, 480 k-points, 240-point k-mesh for the optics, 72 bands, k·p interpolation between the k-points): 66 s on 4 vCPUs (AMD EPYC)."]}}